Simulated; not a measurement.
{"material": "amorphous SiO₂/largely crystalline HfO₂ with an oxide layer of 50% Bi and 50% Ge", "family": "dipole layers between amorphous silica and largely crystalline hafnia", "design": {"dopant": "Ge", "codopant": "Bi", "share": 50}, "added_cations_1e14_per_cm2": {"Bi": 3.63, "Ge": 3.63}, "method": "Learned potentials made this structure. NEP89 quenched the two films, and PET-MAD relaxed them, and then, with every mass set to 25 u, melted the middle of the stack at 5000 K, held it at 3200 K for 4.5 ps, cooled it to 1400 K in 9 ps and then to 100 K, and relaxed it. r²SCAN at 500 eV (PAW, Γ point, dipole correction) then relaxed it for up to 12 steps, towards 0.12 eV/Å. Atoms tagged 0 stayed where the potentials put them, and those tagged 2 moved as one body. The undoped stacks' and crystalline oxides' values were calculated beforehand in the DFT code, with the same PAW files. A threshold shift is the vacuum step of a blank, which is the same stack with a layer of HfO₂, less this stack's.", "check_against_measurements": "This method missed its check: for six elements, differences between mean shifts were 0.32 V off, where 0.25 was allowed and predicting no change gives 0.44. That supports a large change's direction, and not its size. The other quantities are unchecked. No measured shift was compared for Bi. No measured shift was compared for Ge.", "limits": "There is no silicon channel, gate metal or fixed charge, and the layer was put at the interface by hand. The potentials have no explicit long-range electrostatics. PET-MAD's energies favour large dipoles more than r²SCAN's do, so it probably exaggerates differences between layers. The slab's free faces can set its gap. The melt's height is fixed by an assumed volume for each oxide, which the added thickness mostly repeats.", "note": "This is one small glass. Its step scatters from glass to glass by 0.6 to 1.2 V, depending on the layer, so only the mean of many is a prediction. A state's shares are as the DFT code divides it among the atoms, and another division would give other shares.", "zero_of_the_shifts": "The blank only adds HfO₂ to HfO₂, which should shift nothing, yet its vacuum step lies 0.26 ± 0.05 V from that of the stack with no layer, for an unknown cause. So the zero of these shifts is unsure by about that much, and those from the blank were mostly more negative than the measured ones.", "threshold_shift_of_all_cells_V": {"mean": -0.493, "standard_error": 0.067, "cells": 128, "mean_from_the_stack_with_no_layer": -0.228}, "r2SCAN": {"vacuum_step_hafnia_less_silica_eV": -0.12, "slab_gap_eV": 3.185, "highest_filled_state_shares": {"O": 0.93, "Si": 0.02, "Hf": 0.03, "Ge": 0.0, "Bi": 0.02}, "lowest_empty_state_shares": {"O": 0.41, "Si": 0.01, "Hf": 0.04, "Ge": 0.05, "Bi": 0.5}, "threshold_shift_V": -0.334, "largest_force_left_eV_per_angstrom": 0.112, "dopants": {"Bi": {"effective_coordination_number": 2.96, "oxygen_bond_angstrom": 2.105, "share_of_its_oxygens_on_Si": 0.5, "share_of_its_oxygens_on_Hf": 0.17}, "Ge": {"effective_coordination_number": 3.94, "oxygen_bond_angstrom": 1.752, "share_of_its_oxygens_on_Si": 0.2, "share_of_its_oxygens_on_Hf": 0.53}}, "Si_O_Si_bridges": 42, "oxygens_on_one_Si": 12, "O_O_bonds": 0}, "structure_from_the_learned_potentials": {"cell_angstrom": [10.5, 10.5, 30.0], "elements": "O O Si Si Si O O O Si O O Si O O Si O Si O Si Si O O O O O Si O Si O O O O Si O Si Si O O Si O O O O Si O O O O O O Si O O Si O O O O O O Si O Si O Si Si O O O Si Si O O O O O O O Hf O O Hf O Hf O Hf Hf O Hf O Hf Hf O O Hf O O O Hf O O O O O O Hf O O Hf O O Hf O O Hf O Hf O Hf O Hf Hf Hf O Hf O Hf O O O Hf O O O O O O O O O Hf O O Hf O O O Ge O O O Ge Bi O Ge O Ge Bi Bi O O O O O Bi O", "tags": "1110001110011001101110100001111000000010001001111010111100111110101110002211112111212211122112112221222112211121111121111221221112121211221111121111111111111111111111", "positions_angstrom": [[5.378, 9.226, 10.874], [9.563, 0.751, 10.829], [0.503, 6.109, 11.189], [5.177, 0.056, 7.083], [10.236, 8.836, 7.468], [8.065, 0.122, 8.782], [2.744, 3.793, 12.37], [1.521, 0.127, 10.825], [3.555, 5.266, 15.011], [1.141, 4.42, 7.862], [4.697, 5.555, 5.902], [1.427, 3.277, 11.604], [10.32, 7.27, 14.398], [2.021, 5.082, 5.497], [1.091, 3.98, 6.296], [1.397, 6.902, 12.262], [5.85, 0.337, 14.885], [6.965, 6.523, 7.045], [9.067, 10.041, 9.88], [4.802, 5.148, 9.678], [1.095, 6.316, 9.683], [5.476, 10.496, 8.646], [7.959, 6.856, 9.385], [4.266, 1.364, 6.684], [8.49, 2.088, 7.053], [3.159, 6.142, 6.028], [2.283, 10.496, 5.712], [5.338, 0.209, 10.21], [0.42, 4.51, 11.451], [1.822, 2.62, 10.186], [5.001, 6.734, 9.993], [9.384, 10.019, 6.673], [2.674, 8.983, 6.226], [4.204, 9.258, 6.803], [2.622, 1.268, 6.696], [8.585, 3.684, 6.709], [8.774, 4.814, 7.89], [2.877, 6.382, 7.615], [2.367, 1.135, 9.854], [6.706, 0.15, 6.476], [2.934, 7.616, 5.344], [1.292, 8.655, 7.057], [0.107, 10.071, 13.045], [8.154, 0.487, 7.204], [1.854, 2.555, 6.117], [8.394, 8.985, 10.896], [3.231, 4.774, 9.538], [4.18, 6.362, 15.98], [5.138, 4.391, 11.094], [9.471, 7.399, 7.276], [4.369, 3.897, 12.457], [7.084, 4.106, 6.118], [6.88, 7.132, 11.766], [0.314, 0.6, 11.85], [6.449, 1.171, 10.876], [4.391, 7.571, 12.555], [10.009, 3.853, 5.863], [5.543, 4.683, 8.266], [2.1, 5.736, 14.458], [9.484, 6.617, 11.44], [8.204, 7.387, 10.87], [4.604, 4.88, 13.744], [1.365, 7.066, 13.913], [2.164, 1.002, 8.256], [5.377, 7.644, 11.303], [2.068, 5.464, 8.678], [0.725, 2.069, 12.449], [3.875, 0.91, 10.376], [4.816, 2.375, 12.75], [8.352, 6.4, 7.908], [6.032, 5.204, 6.792], [10.206, 9.215, 9.049], [9.424, 3.228, 23.012], [1.918, 10.088, 22.393], [5.297, 4.529, 17.536], [10.026, 3.24, 19.354], [2.037, 1.33, 17.005], [4.378, 10.287, 14.474], [3.361, 8.488, 22.841], [0.113, 8.657, 20.329], [7.788, 4.382, 21.043], [0.605, 0.027, 20.764], [10.003, 8.572, 24.656], [6.002, 3.674, 21.759], [1.949, 1.493, 24.318], [3.13, 1.452, 22.655], [6.279, 2.716, 17.074], [5.1, 5.654, 21.771], [5.795, 6.541, 17.143], [4.178, 3.27, 22.807], [8.736, 1.309, 22.807], [3.863, 4.728, 19.033], [10.369, 5.14, 20.951], [6.86, 4.644, 23.552], [5.998, 10.411, 21.587], [2.132, 6.913, 18.736], [9.815, 6.922, 22.77], [7.262, 7.635, 24.583], [5.986, 6.508, 23.631], [4.414, 1.067, 20.887], [9.929, 10.063, 22.516], [1.554, 3.444, 22.518], [2.03, 8.54, 24.471], [6.818, 1.899, 22.205], [5.0, 1.272, 17.99], [0.675, 6.814, 24.231], [1.772, 6.704, 22.533], [10.357, 0.327, 18.827], [1.125, 6.815, 20.451], [2.52, 5.078, 20.71], [1.942, 4.919, 24.541], [3.426, 1.418, 19.173], [9.6, 1.387, 20.986], [7.978, 3.521, 15.671], [8.631, 1.702, 19.054], [7.134, 0.553, 19.896], [8.769, 5.132, 22.772], [7.505, 1.146, 17.447], [1.103, 3.521, 20.477], [6.567, 9.865, 15.936], [6.143, 7.195, 20.611], [3.072, 5.064, 22.832], [0.561, 3.276, 24.212], [7.434, 3.295, 12.766], [8.432, 8.431, 23.178], [9.945, 1.311, 24.499], [3.53, 8.349, 18.967], [7.61, 3.397, 18.541], [1.92, 1.636, 20.843], [7.428, 10.225, 23.175], [6.436, 10.015, 18.03], [9.965, 5.102, 24.552], [2.442, 3.253, 18.881], [5.446, 8.28, 22.394], [7.461, 6.712, 22.201], [2.944, 8.078, 20.916], [3.991, 6.655, 23.893], [4.357, 10.412, 23.079], [4.687, 6.565, 19.228], [2.53, 10.132, 19.123], [8.809, 4.96, 19.247], [5.046, 8.458, 17.536], [7.911, 8.615, 20.902], [0.737, 10.161, 24.105], [7.004, 6.241, 15.654], [6.809, 0.467, 13.522], [2.201, 8.368, 14.333], [6.502, 1.872, 12.506], [9.8, 6.777, 19.214], [9.654, 4.942, 17.349], [4.947, 3.516, 20.028], [8.968, 8.275, 19.527], [7.785, 4.995, 14.128], [0.177, 9.922, 16.022], [9.664, 3.563, 16.344], [8.194, 8.988, 18.161], [0.443, 0.636, 17.203], [2.186, 2.305, 15.062], [9.389, 9.17, 14.578], [3.269, 3.877, 15.828], [0.363, 3.399, 15.096], [7.213, 6.42, 19.027], [5.417, 9.083, 19.931], [9.779, 1.975, 17.104], [3.318, 9.376, 12.953], [5.67, 1.883, 15.388]]}, "structure_after_r2SCAN": {"cell_angstrom": [10.5, 10.5, 30.0], "elements": "O O Si Si Si O O O Si O O Si O O Si O Si O Si Si O O O O O Si O Si O O O O Si O Si Si O O Si O O O O Si O O O O O O Si O O Si O O O O O O Si O Si O Si Si O O O Si Si O O O O O O O Hf O O Hf O Hf O Hf Hf O Hf O Hf Hf O O Hf O O O Hf O O O O O O Hf O O Hf O O Hf O O Hf O Hf O Hf O Hf Hf Hf O Hf O Hf O O O Hf O O O O O O O O O Hf O O Hf O O O Ge O O O Ge Bi O Ge O Ge Bi Bi O O O O O Bi O", "tags": "1110001110011001101110100001111000000010001001111010111100111110101110002211112111212211122112112221222112211121111121111221221112121211221111121111111111111111111111", "positions_angstrom": [[5.396, 9.16, 10.844], [9.599, 0.687, 10.874], [0.6, 6.042, 11.262], [5.177, 0.056, 7.083], [10.236, 8.836, 7.468], [8.065, 0.122, 8.782], [2.846, 3.617, 12.387], [1.561, 0.044, 10.797], [3.856, 5.039, 15.059], [1.141, 4.42, 7.862], [4.697, 5.555, 5.902], [1.478, 3.178, 11.656], [10.56, 7.007, 14.45], [2.021, 5.082, 5.497], [1.091, 3.98, 6.296], [1.598, 6.7, 12.335], [6.173, 0.006, 14.849], [6.965, 6.523, 7.045], [9.067, 10.029, 9.888], [4.81, 5.085, 9.687], [1.123, 6.276, 9.732], [5.476, 10.496, 8.646], [8.04, 6.793, 9.414], [4.266, 1.364, 6.684], [8.49, 2.088, 7.053], [3.159, 6.142, 6.028], [2.283, 10.496, 5.712], [5.351, 0.16, 10.216], [0.482, 4.439, 11.538], [1.834, 2.572, 10.203], [5.041, 6.656, 10.024], [9.384, 10.019, 6.673], [2.674, 8.983, 6.226], [4.204, 9.258, 6.803], [2.622, 1.268, 6.696], [8.585, 3.684, 6.709], [8.774, 4.814, 7.89], [2.877, 6.382, 7.615], [2.386, 1.093, 9.86], [6.706, 0.15, 6.476], [2.934, 7.616, 5.344], [1.292, 8.655, 7.057], [0.233, 9.911, 13.032], [8.154, 0.487, 7.204], [1.854, 2.555, 6.117], [8.397, 8.95, 10.872], [3.233, 4.752, 9.524], [4.636, 5.978, 16.087], [5.173, 4.234, 11.035], [9.471, 7.399, 7.276], [4.472, 3.763, 12.437], [7.084, 4.106, 6.118], [6.955, 7.072, 11.76], [0.378, 0.482, 11.864], [6.486, 1.097, 10.871], [4.482, 7.499, 12.561], [10.009, 3.853, 5.863], [5.543, 4.683, 8.266], [2.387, 5.583, 14.616], [9.605, 6.645, 11.496], [8.287, 7.347, 10.892], [4.747, 4.757, 13.682], [1.616, 6.853, 13.992], [2.164, 1.002, 8.256], [5.458, 7.582, 11.306], [2.068, 5.464, 8.678], [0.782, 1.95, 12.462], [3.898, 0.878, 10.383], [4.956, 2.258, 12.804], [8.352, 6.4, 7.908], [6.032, 5.204, 6.792], [10.206, 9.215, 9.049], [10.09, 2.714, 22.938], [2.584, 9.575, 22.319], [5.896, 4.026, 17.451], [10.655, 2.769, 19.299], [2.662, 0.889, 16.884], [4.659, 9.988, 14.568], [4.026, 7.975, 22.768], [0.77, 8.181, 20.219], [8.432, 3.879, 20.973], [1.27, -0.47, 20.696], [10.668, 8.058, 24.582], [6.653, 3.156, 21.68], [2.614, 0.98, 24.244], [3.795, 0.938, 22.581], [6.922, 2.245, 17.031], [5.76, 5.142, 21.7], [6.389, 6.036, 17.077], [4.843, 2.757, 22.734], [9.401, 0.796, 22.733], [4.466, 4.238, 18.945], [11.022, 4.644, 20.904], [7.525, 4.131, 23.478], [6.659, 9.898, 21.517], [2.754, 6.409, 18.676], [10.48, 6.408, 22.697], [7.927, 7.122, 24.509], [6.652, 5.995, 23.557], [5.075, 0.566, 20.831], [10.595, 9.55, 22.442], [2.219, 2.93, 22.444], [2.695, 8.026, 24.398], [7.487, 1.384, 22.11], [5.668, 0.772, 17.962], [1.341, 6.301, 24.158], [2.438, 6.19, 22.459], [11.024, -0.131, 18.756], [1.761, 6.321, 20.396], [3.156, 4.578, 20.633], [2.607, 4.406, 24.467], [4.086, 0.938, 19.129], [10.255, 0.882, 20.911], [8.551, 3.018, 15.614], [9.272, 1.218, 18.992], [7.776, 0.043, 19.802], [9.434, 4.618, 22.699], [8.163, 0.658, 17.346], [1.743, 3.02, 20.417], [7.008, 9.53, 15.807], [6.789, 6.691, 20.531], [3.738, 4.551, 22.758], [1.226, 2.763, 24.138], [7.632, 3.071, 12.752], [9.097, 7.918, 23.104], [10.61, 0.798, 24.426], [4.16, 7.844, 18.882], [8.227, 2.9, 18.504], [2.579, 1.136, 20.774], [8.094, 9.712, 23.102], [7.054, 9.55, 17.96], [10.631, 4.589, 24.479], [3.07, 2.743, 18.814], [6.111, 7.766, 22.32], [8.122, 6.208, 22.121], [3.584, 7.594, 20.833], [4.656, 6.142, 23.819], [5.022, 9.899, 23.006], [5.304, 6.067, 19.172], [3.206, 9.649, 19.032], [9.431, 4.474, 19.192], [5.732, 7.962, 17.48], [8.559, 8.112, 20.803], [1.402, 9.648, 24.032], [7.451, 5.707, 15.476], [6.967, 0.207, 13.395], [2.427, 8.175, 14.388], [6.623, 1.697, 12.533], [10.411, 6.286, 19.186], [10.185, 4.498, 17.272], [5.553, 3.025, 19.95], [9.618, 7.819, 19.419], [8.484, 4.538, 14.094], [0.661, 9.529, 15.967], [10.242, 3.112, 16.282], [8.821, 8.496, 18.041], [1.077, 0.209, 17.13], [2.764, 1.96, 14.989], [9.674, 8.935, 14.668], [3.623, 3.612, 15.825], [0.895, 2.999, 15.0], [7.815, 5.902, 18.911], [6.059, 8.579, 19.862], [10.423, 1.556, 17.067], [3.466, 9.272, 13.039], [6.062, 1.551, 15.374]]}, "run_times": ["melt and quench of 2 cells with the learned potential PET-MAD, 64 runs (166 atoms): 2,166 to 7,622 s each on 4 vCPUs (AMD EPYC, Intel Xeon).", "r²SCAN relaxation, 128 runs (166 atoms): 136 to 1,329 s each on 16 vCPUs (AMD EPYC, Intel Xeon).", "HSE06 single point, 4 runs (166 atoms): 404 to 640 s each on 16 vCPUs (AMD EPYC, Intel Xeon)."]}